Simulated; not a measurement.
{"formula": "CuMn4GaSe8", "space_group": "F-43m", "property": "electric field gradients and quadrupole couplings", "method": {"name": "r²SCAN", "program": "dft", "known_error": "In our tests on 74 crystals, none a known magnet or with a U, 83 quadrupole couplings lay typically 10% from the measured ones, but small ones can be far off, and in four salts with nearly degenerate d orbitals Fe's Mössbauer splittings were mostly 1.6 to 3 times too large."}, "notes": ["The gradients are for atoms at rest. Vzz is the tensor's principal value of largest size. A coupling is the size of eQVzz/h, for the isotope's tabulated quadrupole moment Q (Stone, IAEA, INDC(NDS)-0833, 2021). A site's number counts its element's sites in the structure's order.", "The gradients are those of the magnetic state, whose order, uneven filling of the orbitals or slight distortion can give a site a gradient or an asymmetry that the structure's symmetry forbids. Where it makes a site's atoms differ, the largest is given. An NQR line leaves out the hyperfine field of that order, which would split it.", "The remaining notes are on the crystal's structure and ground state.", "Without a U, r²SCAN can turn an insulating sulfide or selenide with moments into a metal, as r²SCAN did GaV₄S₈ in our tests, though most such metals had no gap in HSE06 either.", "r²SCAN can give a metal moments that are too large, or that the real one lacks, and can choose the wrong order."], "caution": "Some of these results are doubtful; see the notes after them.", "values": {"sites": {"Cu": {"Vzz_1e21_V_per_m2": 0.0}, "Mn": {"Vzz_1e21_V_per_m2": 0.5, "asymmetry": 0.0, "Vzz_axis": "along ⟨111⟩", "isotope": "55Mn", "quadrupole_coupling_size_MHz": 3.98, "highest_NQR_line_MHz": 1.19}, "Ga": {"Vzz_1e21_V_per_m2": 0.0}, "Se1": {"Vzz_1e21_V_per_m2": 15.4, "asymmetry": 0.0}, "Se2": {"Vzz_1e21_V_per_m2": 4.26, "asymmetry": 0.0}}}, "structure": {"cell": {"a": 10.613}, "sites": [["Cu", "4a", 0, 0, 0], ["Mn", "16e", 0.6293, 0.6293, 0.6293], ["Ga", "4c", 0.25, 0.25, 0.25], ["Se", "16e", 0.3826, 0.3826, 0.3826], ["Se", "16e", 0.8701, 0.8701, 0.8701]], "relaxed_in": "r²SCAN", "starting_structure": "a calculated one, made by putting other elements into a structure from the Materials Project or the Crystallography Open Database and relaxing it with the learned potential PET-OMat"}, "ground_state": {"method": "r²SCAN", "program": "dft", "energy_above_hull_meV_per_atom": 20, "magnetic_order": "ferromagnetic"}, "notes_on_the_results": {"notes": ["Among the atoms of Mn, Vzz lies along 4 different directions.", "By Löwdin's projections, Mn's d orbitals hold 5.35 electrons, and dxy + dx²−y² − (dxz + dyz)/2 − dz² is +0.01, with z along the axis of Vzz. These counts move charge from anions to cations, so they compare only between sites with like neighbours, and to about 0.03 electron. A positive imbalance makes Vzz more positive, but uneven p orbitals, which aren't counted, often outweigh it.", "At Se1 and Se2, a coarser mesh of k-points may change the gradient by up to a quarter, or by 0.04 × 10²¹ V/m² where it is small.", "The remaining notes are on the crystal's structure and ground state.", "The Mn ions lie on a symmetry axis and, by a rough count from the net moment, may have their d level partly filled, and no run started from a Jahn–Teller distortion that alternates from ion to ion. So r²SCAN could have missed a gap that needs such a distortion, or an order of the orbitals or charges."]}, "run_times": {"this_property": ["r²SCAN single point with electric field gradients, 2 runs (14 atoms, spin-polarised): 32 s (7×7×7 k-mesh) and 83 s (9×9×9 k-mesh) on 16 vCPUs.", "r²SCAN single point (14 atoms, 7×7×7 k-mesh, spin-polarised): 43 s on 16 vCPUs (AMD EPYC).", "Together these used 42 vCPU-minutes."]}}